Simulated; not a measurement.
{"formula": "SnSiS3", "space_group": "P2_1/c", "property": "surface energy and band edges", "of": {"face": "(0 1 0)", "termination": "S, with Sn at 0.48 Å beneath it as cut"}, "method": {"name": "r²SCAN+rVV10 on a slab, with HSE06 for the band edges that are marked so", "program": "dft", "known_error": "In our tests on ten faces, ionisation energies were on average 0.4 eV off in HSE06 and 0.8 in r²SCAN, and up to 1.1 and 1.7 too low (MgO), and seven faces' affinities 0.3 and 0.4 eV off on average, and up to 0.9 and 1.2; the surface energy is untested."}, "notes": ["Layers, chains or molecules can stay where the learned potential left them, with forces under the limit, so the outer atoms' moves are unsure.", "The cut breaks 8.6 Sn–S (2.74 to 2.82 Å) bonds per nm², for the two new faces together.", "The slab is bare and stoichiometric. A learned potential (PET-OMat) chose its cut and starting positions, from which r²SCAN+rVV10 relaxed it, with its middle held. A reconstruction may have been missed.", "The values leave out spin–orbit coupling.", "The remaining notes are on the crystal's structure and ground state.", "The gap in r²SCAN+rVV10 is typically 20 to 30% too narrow, by our tests."], "values": {"surface_energy_J_per_m2": 0.28, "ionisation_energy_eV": 5.87, "electron_affinity_eV": 3.84, "ionisation_energy_hse06_eV": 6.09, "electron_affinity_hse06_eV": 3.61, "gap_at_face_eV": 2.03, "tensile_surface_stress_averaged_over_directions_N_per_m": 0.1, "outer_atoms_move_out_from_slab_middle_A": {"S": 0.0}}, "structure": {"cell": {"a": 7.249, "b": 10.421, "c": 6.641, "beta": 105.9}, "sites": [["Sn", "4e", 0.134, 0.0671, 0.2861], ["Si", "4e", 0.3073, 0.7156, 0.4839], ["S", "4e", 0.0551, 0.6739, 0.9043], ["S", "4e", 0.2233, 0.5215, 0.4229], ["S", "4e", 0.4967, 0.7295, 0.7979]], "relaxed_in": "r²SCAN+rVV10", "starting_structure": "a calculated one from the Alexandria database", "slab": {"atoms": 60, "thickness_A": 31.3, "surface_cell": {"a": 6.64, "b": 7.25, "gamma": 105.9}}}, "ground_state": {"method": "r²SCAN+rVV10", "program": "dft", "energy_above_hull_meV_per_atom": 0, "magnetic_order": "none"}, "notes_on_the_results": {"notes": ["Another cut of this face gives 0.4 J/m²."]}, "run_times": {"this_property": ["The learned potential PET-OMat, first guess at the structure, which DFT may not use (20 atoms): 9 s on 4 vCPUs (AMD EPYC).", "The learned potential PET-OMat, screening and relaxations of candidate slabs, 3 runs (at most 128 atoms): from 82 s (1 face) to 8.2 min (16 faces) on 16 vCPUs (AMD EPYC), summing to 11 min.", "r²SCAN+rVV10 relaxation in a fixed cell, 10 runs (cell with vacuum): from 24 s (40 atoms, 6 k-points, 6 steps) to 66 s (60 atoms, 6 k-points, 8 steps) on 16 vCPUs (AMD EPYC), summing to 7.0 min.", "r²SCAN+rVV10 single point, 17 runs: from 6 s (20 atoms, 36 k-points) to 36 s (60 atoms, 8 k-points, cell with vacuum) on 16 vCPUs (AMD EPYC), summing to 4.9 min.", "r²SCAN+rVV10 single point (20 atoms, 32 k-points): 17 s on 4 vCPUs (AMD EPYC).", "r²SCAN+rVV10 single point with band energies, 5 runs (60 atoms, cell with vacuum): from 46 s (12 k-points, bands at 20 k-points) to 74 s (8 k-points, bands at 17 k-points) on 16 vCPUs (AMD EPYC), summing to 4.7 min.", "r²SCAN+rVV10 single point with band energies, 2 runs (20 atoms, bands at 1 k-point): 13 s (20 k-points) and 14 s (24 k-points) on 4 vCPUs (AMD EPYC).", "HSE06 single point with band energies (20 atoms, 24 k-points, bands at 2 k-points): 29 s on 32 vCPUs (AMD EPYC).", "HSE06 single point, 5 runs (40 atoms, cell with vacuum): from 37 s (2 k-points) to 61 s (4 k-points) on 16 vCPUs (AMD EPYC), summing to 3.7 min.", "Together these used 8.7 vCPU-hours.", "These runs were for 5 cuts of its faces together."]}}